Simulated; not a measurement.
{"formula": "La2Ru3Ga9", "space_group": "Cmcm", "property": "Bader charges", "method": {"name": "r²SCAN, with Bader's analysis of the density", "program": "our DFT code", "known_error": "In our tests on over 100 crystals, our DFT code's and VASP's mean charges of an element differed by 0.01 e in the median, and by about 0.3 e at most, in perchlorates, where our DFT code's match a calculation with all the electrons."}, "notes": ["Sites are numbered by element in the order of the structure's list, and are given only where an element's atoms differ by 0.05 e or more.", "A Bader charge is not an oxidation state: in a salt it's usually smaller, and in an alloy it also counts how the atoms share the space.", "Our own script averages the atoms' charges, and gives any maximum of the density on a bond between two like atoms of a non-metal or metalloid to those atoms.", "Electrons between the atoms, as in an electride, count as an atom's unless the density has a maximum there."], "values": {"mean_charges_e": {"La": 1.42, "Ru": -0.9, "Ga": -0.02}, "charges_of_unlike_sites_e": {"Ga1": -0.15, "Ga2": 0.08, "Ga3": -0.11, "Ga4": 0.02}, "mean_basin_volumes_Å3": {"La": 20.8, "Ru": 20.1, "Ga": 16.0}}, "structure": {"cell": {"a": 12.914, "b": 7.657, "c": 9.948}, "sites": [["La", "8g", 0.1622, 0.1627, 0.25], ["Ru", "4a", 0, 0, 0], ["Ru", "8e", 0.3245, 0, 0], ["Ga", "4c", 0, 0.86, 0.25], ["Ga", "8f", 0, 0.3425, 0.0546], ["Ga", "8g", 0.104, 0.5565, 0.25], ["Ga", "16h", 0.1614, 0.1772, 0.5703]], "relaxed_in": "r²SCAN", "starting_structure": "a calculated one from the Materials Project"}, "ground_state": {"method": "r²SCAN", "program": "our DFT code", "energy_above_hull_meV_per_atom": 26, "magnetic_order": "none"}, "run_times": {"this_property": ["Our DFT code, r²SCAN single point with Bader charges (28 atoms, 180 k-points): 71 s on 16 vCPUs (Intel Xeon)."]}}